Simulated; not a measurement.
{"formula": "La3UO6Cl3", "space_group": "P6_3/m", "property": "band gap", "method": {"name": "HSE06, without phonons or spin–orbit coupling, but for the values that name the coupling", "program": "dft", "known_error": "In our three tests on gaps that end in an empty f level, HSE06 without spin–orbit coupling lay 0 to 1.1 eV above the measured optical gap."}, "notes": ["The change that spin–orbit coupling makes to the gap is from HSE06 made self-consistent with it."], "values": {"band_gap_eV": 3.15, "gap_type": "direct", "valence_top_at": "Γ", "conduction_bottom_at": "Γ", "least_direct_gap_eV": 3.15, "band_gap_with_spin_orbit_eV": 3.01, "least_direct_gap_with_spin_orbit_eV": 3.01}, "structure": {"cell": {"a": 9.564, "c": 5.632}, "sites": [["La", "6h", 0.405, 0.0898, 0.25], ["U", "2c", "1/3", "2/3", 0.25], ["O", "12i", 0.1531, 0.5193, 0.0095], ["Cl", "6h", 0.0578, 0.8075, 0.25]], "relaxed_in": "r²SCAN", "starting_structure": "a calculated one from the Materials Project"}, "ground_state": {"method": "r²SCAN", "program": "dft", "energy_above_hull_meV_per_atom": 0, "band_gap_eV": 1.85, "band_gap_with_spin_orbit_eV": 1.66, "magnetic_order": "none"}, "run_times": {"this_property": ["HSE06 single point with band energies (26 atoms, 36 k-points, bands at 2 k-points): 5.8 min on 16 vCPUs (AMD EPYC).", "HSE06 single point (26 atoms, 12 k-points): 79 s on 16 vCPUs (AMD EPYC).", "HSE06+SOC single point (26 atoms, 12 k-points): 11 min on 16 vCPUs (AMD EPYC).", "Together these used 4.9 vCPU-hours."]}}